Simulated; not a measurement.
{"series": "SiClN(C(CH3)(NCH(CH3)2))(CH(CH3)2)* → iPr-amd* + SiCl* (iPr-amd is N,N'-diisopropylacetamidinate, C8H17N2), on the clean faces of conductors", "what_changes": "the face", "about": "These values are gathered from the members' own records, and the series may have further members that aren't given here. A pair of members is compared in the methods that have both. The methods disagree on it if two put it in opposite orders, each by more than any stated margin, and it's otherwise too close to tell if one is within that margin. Signs are counted likewise. A percentage is null where the mean size is within the margin. Agreement between methods doesn't show that they're right.", "quantities": [{"quantity": "the reaction's energy, in eV", "methods_and_checks": ["Plane-wave PAW DFT. rev-vdW-DF2 made the structures and vibrations, from starts that learned potentials proposed, and r²SCAN+rVV10, optB88-vdW and RPBE are single points on those structures. optB88-vdW is close kin to rev-vdW-DF2, so their agreement shows little, and RPBE has no dispersion, so it binds large fragments too weakly. A star marks what is adsorbed. Each fragment is alone in its cell on a clean face, where a film that grows is crowded and rough. Energies are electronic, with no zero-point energy unless they say so. Against 9 binding energies of H, O and small molecules on Ru, Rh and Ir, derived from measurements, the mean absolute error was 0.33 eV (29% of the mean size) in rev-vdW-DF2, 0.49 (43%) in r²SCAN+rVV10, 0.33 (29%) in optB88-vdW and 0.29 (25%) in RPBE. In rev-vdW-DF2, all of them were too strong. RPBE's error is mostly that of NH₃ and two alkanes, which it binds too weakly or not at all. In rev-vdW-DF2, 7 differences between them of over 0.2 eV (0.61 on average) were 25% off, and 100% had the right sign. So rev-vdW-DF2 missed our pass mark (0.2 eV and 25%, with differences under 50% off and 85% right in sign). Trends between faces are barely tested. No measured case had a halogen, a precursor or a large ligand, or was on Mo or a compound."], "members": [{"member": "CoSi(100)", "rev-vdW-DF2": -0.34, "r²SCAN+rVV10": -0.27, "optB88-vdW": -0.36}, {"member": "CoSi₂(110)", "rev-vdW-DF2": -0.65, "r²SCAN+rVV10": -0.76, "optB88-vdW": -0.51}, {"member": "CoSi₂(111)", "rev-vdW-DF2": 0.09, "r²SCAN+rVV10": -0.26, "optB88-vdW": 0.3}, {"member": "NiSi(010)", "rev-vdW-DF2": -0.77, "r²SCAN+rVV10": -0.79, "optB88-vdW": -0.7}, {"member": "NiSi(111)", "note": "SiClN(C(CH3)(NCH(CH3)2))(CH(CH3)2)* moves an atom of the slab by 1.02 Å, so it doesn't simply lie on the face as that was cut.", "rev-vdW-DF2": -0.72, "r²SCAN+rVV10": -0.9, "optB88-vdW": -0.68}, {"member": "NiSi₂(111)", "rev-vdW-DF2": 0.07, "optB88-vdW": 0.05}, {"member": "δ-Ni₂Si(100)", "rev-vdW-DF2": 0.19, "r²SCAN+rVV10": 0.39, "optB88-vdW": 0.13}]}, {"quantity": "the barrier, as the rise from the reactants to the highest of them, the top and the products, in eV"}]}